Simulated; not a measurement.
{"film": "amorphous InGaZnO₄ (cooled at 270 K/ps)", "defect": "two H in an oxygen vacancy", "method": "Plane-wave PAW DFT in VASP 6.6.1, with the potentials In_d, Ga_d_GW, Zn, O and H, at 450 eV, in a periodic amorphous cell of about 72 metal atoms, made self-consistent at the one k-point (¼, ¼, ¼). Each run begins with a rough one in PBEsol, which in a charged cell gives a BRMIX warning, as it starts from neutral atoms. Every run is a single point at a structure that r²SCAN relaxed in our DFT code, in a cell that a learned potential had quenched. A defect's structure is a minimum from a search about one site. It needn't be the lowest there, nor its charge the stable one. The cell has one defect for about 100 O, and a uniform background cancels any charge. Its O are matched to the perfect film's by the least movement, which also names any vacant site, and a distance from the defect is from the nearest of that site and its H. r²SCAN and LAK are meta-GGAs, and HSE06 is a screened hybrid. A quadrupole coupling, as NMR sees it, is C_Q = eQV_zz/h, where V_zz is the largest principal value in size of the electric field gradient at the nucleus, with the atoms at rest and no spin. η is that tensor's asymmetry, from 0 to 1, and near 1 the sign of C_Q means little. Q is 2.85783 for ²H, −25.58 for ¹⁷O, 772 for ¹¹⁵In, 107 for ⁷¹Ga and 122 for ⁶⁷Zn, in mb (Pyykkö, Mol. Phys. 116, 1328, 2018), the last good to 8%. The cores are frozen, so their polarisation is left out. The atoms described are any H, any hydroxyl's O, the nearest metal to any H on metal and, where electrons are trapped, the nearby metal or pair of metals whose spheres gain most s electrons in r²SCAN. Beside an H, those must also match the metals that hold the electrons in our DFT code. If that leaves no O or no metal, the most changed one is added, which is that within 4 Å whose 1s level the defect moves most, up or down. In, Ga and Zn count as bonded to O within 2.65, 2.35 and 2.5 Å, and to H within 2.45, 2.2 and 2.25, and H to O within 1.3.", "film's_making": "The film is modelled by 8 cubic, periodic and stoichiometric cells of 168 atoms, with no surface and no hydrogen of their own. A learned potential cooled each from a melt, at 270 K/ps from 1,900 to 700 K, at no pressure. r²SCAN relaxed the cells to zero pressure, though a cube keeps a shear stress of about 1 GPa, and aged them: it put a vacancy (neutral, and +2) or a proton at each O, or a hydride beside each metal atom, relaxed, undid that and relaxed again, and kept any form that was over 0.04 eV lower with no O–O or metal–metal bond. A wider search can still find lower ones. A sputtered or ALD film isn't made so, and its structure may differ.", "known_errors": "Against PySCF's r²SCAN with all electrons in 11 small molecules, the gradients at In, Ga and Zn were on average 10 to 12% too small with the usual potentials, and 2 to 4% with semicore ones, which free the next s and p shells. With either they were about 4% too small at O, and 3% too large at H. In four cells of amorphous InGaZnO₄, semicore potentials raised In's by 10%, Ga's by 9% and Zn's by 4%. No value here is corrected for that. In five defects' cells with the usual potentials, a cutoff of 600 eV or four k-points moved an element's in r²SCAN by under 1% on average. No larger cell was tried, and no second code has repeated a film.", "lab_check": "Against seven measured couplings of Zn, Ga and O in crystalline oxides and hydroxides, r²SCAN's median miss was 20%, which misses our bar of 15%, LAK's 20% and HSE06's 18%. r²SCAN's were 20 to 26% too small at three Ga, 43% at the one Zn, and up to 17% too large at three O. With semicore potentials, which we tried afterwards, its median miss was 18%. We found none at In or H, or in a film.", "series": "Quadrupole couplings: pairs of H in oxygen vacancies in amorphous InGaZnO₄ (cooled at 270 K/ps)", "cell": {"name": "cell 7, site 73", "atoms_with_no_defect": "In24 Ga24 Zn24 O96", "side_Å": 12.9, "film's_density_g/cm³": 5.75}, "charge": "+2", "hydrogen_is": "one H on metal and a hydroxyl", "metals_about_the_vacant_site_in_the_perfect_film": "In2Ga2", "atoms_within_4_Å_of_the_defect_or_described_below,_by_their_numbers_in_this_cell,_xyz_in_Å": "the vacant site: -0.33 0.00 -0.42; H 167: 0.00 0.00 0.00; H 168: -1.74 1.05 1.85; O 164: -1.48 0.27 2.39; Ga 34: 0.86 1.40 -0.52; O 87: -2.42 2.52 0.97; In 3: -1.13 -1.29 0.88; O 99: 0.84 0.38 -2.23; Ga 40: 0.28 -1.43 -2.23; Zn 60: -3.71 0.69 3.31; O 86: 0.56 2.07 1.29; In 10: 0.47 1.02 3.02; O 98: -0.89 -2.35 -1.12; O 149: -2.79 -0.48 -0.14; In 17: -2.39 1.48 -0.92; O 100: -0.50 2.57 -1.12; O 127: 0.55 -2.48 1.43; O 117: 2.83 -0.74 0.52; In 2: -0.64 3.77 0.94; Ga 36: -3.89 3.47 1.67; O 148: 2.66 1.90 -0.51; O 152: -4.25 2.66 3.29; O 108: -0.21 2.24 4.55; O 115: -4.88 -0.06 2.03; O 80: -2.49 0.63 -2.91; O 116: -2.96 0.66 5.01; Ga 39: 2.36 -2.25 1.55; Ga 46: -4.55 -0.76 0.42; O 125: 1.99 -2.18 -2.30; Ga 25: 3.46 1.01 0.93; Zn 51: 3.38 -1.00 -1.39; Ga 42: -1.69 1.81 5.57; Zn 68: -3.00 -2.71 -1.08; O 113: -0.48 -1.72 -3.90; O 142: -2.01 -2.92 1.96", "nuclei": [{"nucleus": "²H of atom 167", "is": "an H on metal", "neighbours_(and_how_many_O_each_metal_has)": "Ga at 1.72 Å (4 O), In at 1.93 Å (5 O); nearest O at 2.41 and 2.50 Å", "C_Q_MHz": {"r²SCAN": 0.076, "LAK": 0.079, "HSE06": 0.079}, "η": {"r²SCAN": 0.05, "LAK": 0.06, "HSE06": 0.04}}, {"nucleus": "²H of atom 168", "is": "a hydroxyl's H", "neighbours_(and_how_many_O_each_metal_has)": "nearest O at 0.990 and 1.85 Å; its O has In at 2.18 Å (5 O), In at 2.20 Å (5 O), Zn at 2.45 Å (4 O)", "C_Q_MHz": {"r²SCAN": 0.222, "LAK": 0.221, "HSE06": 0.223}, "η": {"r²SCAN": 0.02, "LAK": 0.02, "HSE06": 0.02}}, {"nucleus": "¹⁷O of atom 164", "is": "a hydroxyl's O", "neighbours_(and_how_many_O_each_metal_has)": "In at 2.18 Å (5 O), In at 2.20 Å (5 O), Zn at 2.45 Å (4 O); H at 0.990 Å", "from_the_defect_Å": 0.99, "in_the_perfect_film": "Zn at 1.99 Å (4 O), In at 2.03 Å (4 O), In at 2.09 Å (6 O)", "moved_from_there_Å": 0.33, "in_the_perfect_film_in_r²SCAN": {"C_Q_MHz": 6.04, "η": 0.32}, "C_Q_MHz": {"r²SCAN": -5.02, "LAK": -5.35, "HSE06": -5.02}, "η": {"r²SCAN": 0.28, "LAK": 0.23, "HSE06": 0.3}}, {"nucleus": "⁷¹Ga of atom 34", "is": "the nearest metal to an H on metal", "neighbours": "O at 1.86, 1.90, 1.95 and 1.99 Å; H at 1.72 Å; nearest metal Ga at 3.00 Å", "from_the_defect_Å": 1.72, "in_the_perfect_film": "O at 1.88, 1.90, 1.90, 1.99 and 2.00 Å; nearest metal Ga at 3.04 Å", "moved_from_there_Å": 0.09, "in_the_perfect_film_in_r²SCAN": {"C_Q_MHz": -17.0, "η": 0.97}, "C_Q_MHz": {"r²SCAN": 15.3, "LAK": 15.3, "HSE06": 16.1}, "η": {"r²SCAN": 0.57, "LAK": 0.59, "HSE06": 0.55}}], "other_atoms_within_4_Å": {"columns": "the atom (and its neighbours), its distance from the defect in Å, C_Q in MHz in the perfect film in r²SCAN, the same here in r²SCAN, LAK and HSE06, and η here in r²SCAN", "rows": ["O 87 (In2Ga) 1.85 5.17 3.56 3.32 3.75 0.51", "In 3 (5 O and 1 H, was 6 O) 1.93 109 -139 -138 -147 0.73", "O 99 (Ga3) 2.19 4.50 5.77 5.44 5.94 0.34", "Ga 40 (4 O, was 5 O) 2.39 16.1 -12.4 -12.4 -12.9 0.78", "Zn 60 (4 O) 2.48 26.5 -40.0 -40.2 -41.9 0.96", "O 86 (In2Ga) 2.50 5.28 5.80 5.45 5.99 0.43", "In 10 (5 O, was 4 O) 2.50 189 -292 -290 -310 0.48", "O 98 (InGaZn2) 2.51 3.57 4.49 4.26 4.66 0.88", "O 149 (In2GaZn) 2.53 2.98 4.31 4.04 4.55 0.40", "In 17 (5 O, was 6 O) 2.59 -135 -140 -138 -148 0.11", "O 100 (In2Ga2) 2.67 3.15 4.41 4.18 4.53 0.42", "O 127 (InGa2) 2.91 5.05 5.09 4.73 5.33 0.39", "O 117 (Ga2Zn) 2.97 5.01 5.08 4.85 5.19 0.84", "In 2 (6 O) 3.07 185 240 236 250 0.23", "Ga 36 (4 O) 3.24 -9.0 -11.3 -11.3 -11.8 0.83", "O 148 (InGa2) 3.30 5.57 5.66 5.39 5.84 0.20", "O 152 (Ga2Zn) 3.32 5.16 5.13 4.76 5.31 0.60", "O 108 (In2Ga) 3.33 6.02 6.11 5.61 6.39 0.33", "O 115 (GaZn2) 3.33 5.19 5.57 5.17 5.77 0.59", "O 80 (In3Zn) 3.36 2.02 1.79 1.67 1.81 0.99", "O 116 (GaZn2) 3.42 5.57 5.40 5.00 5.58 0.43", "Ga 39 (4 O) 3.61 18.3 18.3 18.2 18.9 0.75", "Ga 46 (4 O) 3.64 -20.1 -18.2 -18.1 -19.3 0.26", "O 125 (InGaZn2) 3.70 2.43 2.74 2.66 2.82 0.58", "Ga 25 (4 O) 3.73 20.1 17.6 17.7 18.3 0.19", "Zn 51 (4 O) 3.79 18.2 17.7 18.0 18.0 0.89", "Ga 42 (4 O) 3.80 -16.6 -14.7 -14.7 -15.5 0.79", "Zn 68 (5 O) 3.86 -6.5 -12.8 -13.0 -13.2 0.96", "O 113 (GaZn3) 3.89 -2.41 2.63 2.51 2.72 0.75", "O 142 (InGa2) 3.98 5.69 5.58 5.17 5.83 0.24"]}, "run_times": ["r²SCAN ground state, with core levels and field gradients, in VASP, 2 runs (168 to 169 atoms): 680 to 886 s each on 16 vCPUs (AMD EPYC).", "LAK ground state, with core levels and field gradients, in VASP (169 atoms): 896 s on 16 vCPUs (AMD EPYC).", "HSE06 ground state, with core levels and field gradients, in VASP (169 atoms): 2,661 s on 16 vCPUs (Intel Xeon)."]}